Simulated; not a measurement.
{"material": "amorphous Si₇₅Zr₂₅ oxynitride with 59% N", "nominal_atomic_percent": {"N": 35.81, "O": 24.89, "Si": 29.48, "Zr": 9.83}, "how_its_cells_were_made": "The learned potential PET-MAD-S 1.6 cooled 6 melts of about 100 atoms (starting temperature 3700 to 4300 K) at 82 to 95 K/ps, with its pressure corrected to DFT's, to 45% of their starting temperature, and then to 300 K in a few ps. VASP, in r²SCAN+rVV10 without spin, then relaxed each glass's atoms and volume at 0 K. Springs kept the hot anions from pairing. So fast a quench leaves more disorder than a real glass has, and the composition may really crystallise or unmix.", "cell": "Number 3 of 6. One cell's values scatter about the glass's.", "atoms_in_the_cell": {"N": 36, "O": 26, "Si": 30, "Zr": 10}, "structure": {"method": "A learned potential's quench, last relaxed in r²SCAN+rVV10 by our DFT code.", "cubic_cell_side_angstrom": 10.729, "positions_angstrom": {"N": [[7.32, 6.08, 9.26], [1.65, 5.93, 4.5], [2.38, 7.96, 2.5], [8.96, 10.68, 7.46], [3.99, 1.4, 5.52], [5.35, 2.62, 7.74], [3.71, 4.19, 5.57], [1.52, 3.41, 9.97], [1.83, 5.97, 7.16], [10.21, 0.2, 4.14], [9.99, 5.64, 8.22], [7.37, 0.97, 9.27], [2.68, 2.44, 7.71], [3.64, 7.82, 8.32], [9.1, 7.92, 6.31], [1.35, 0.67, 8.69], [2.01, 6.18, 10.0], [2.91, 1.96, 2.83], [9.66, 5.12, 4.61], [6.12, 3.0, 10.42], [9.86, 10.6, 10.19], [9.07, 2.56, 5.6], [4.83, 10.54, 3.8], [7.77, 5.47, 6.54], [9.23, 2.57, 10.71], [10.69, 8.75, 8.44], [1.77, 9.11, 10.28], [5.26, 4.01, 2.91], [6.7, 7.24, 4.73], [9.28, 7.42, 0.11], [8.03, 3.58, 8.51], [6.92, 3.73, 4.76], [5.55, 8.17, 2.6], [4.11, 6.86, 5.8], [4.03, 8.54, 0.32], [7.56, 9.79, 3.3]], "O": [[2.26, 10.29, 4.34], [2.7, 10.42, 1.71], [4.1, 5.17, 8.61], [4.25, 10.33, 9.01], [6.62, 7.93, 0.31], [10.71, 2.82, 3.42], [8.2, 7.21, 2.57], [2.12, 4.62, 1.68], [6.3, 7.75, 7.23], [10.65, 2.63, 7.76], [0.8, 1.33, 1.0], [4.1, 6.08, 3.47], [4.55, 9.37, 6.11], [0.51, 9.82, 6.31], [5.85, 10.42, 1.2], [10.69, 6.64, 2.39], [6.67, 1.62, 2.85], [3.23, 1.59, 10.65], [0.52, 8.26, 4.41], [8.1, 3.85, 2.4], [10.66, 5.02, 0.37], [7.85, 8.93, 9.13], [0.99, 1.67, 5.65], [9.02, 0.81, 1.87], [9.97, 9.12, 2.19], [6.56, 0.44, 6.02]], "Si": [[3.35, 0.81, 4.0], [8.31, 5.29, 8.15], [5.5, 8.77, 1.04], [9.15, 10.34, 2.94], [2.57, 8.91, 1.12], [7.53, 7.24, 6.21], [9.5, 7.64, 1.74], [10.36, 1.87, 4.71], [2.38, 1.24, 1.39], [5.1, 0.09, 5.52], [4.7, 7.95, 6.96], [6.73, 3.23, 3.13], [7.76, 7.55, 10.01], [9.94, 1.15, 0.59], [7.07, 8.1, 3.34], [1.23, 7.14, 3.39], [7.73, 2.55, 9.95], [1.16, 1.71, 7.27], [2.25, 2.04, 9.35], [1.59, 4.8, 0.19], [9.86, 9.28, 7.04], [8.51, 10.41, 9.1], [8.43, 4.19, 5.35], [0.58, 10.03, 9.41], [0.73, 9.88, 4.72], [2.8, 5.71, 5.79], [3.45, 9.0, 9.52], [6.22, 0.08, 2.78], [2.87, 6.24, 8.53], [3.96, 2.76, 6.62]], "Zr": [[9.94, 4.45, 2.62], [4.05, 8.08, 3.94], [5.56, 5.34, 4.71], [10.61, 6.28, 6.08], [3.31, 4.1, 3.22], [0.15, 7.04, 9.57], [7.81, 1.64, 7.0], [10.29, 3.74, 9.32], [5.86, 4.41, 8.99], [5.28, 1.3, 9.4]]}}, "density": {"method": "The volume that VASP's r²SCAN+rVV10 gave after the learned potential's quench.", "known_error": "It was 4% from the measured density (root mean square) in 45 oxide glasses and dense films.", "g_per_cm3": 3.6}, "thermal_conductivity": {"method": "Calculated by the harmonic theory of Allen and Feldman, in r²SCAN+rVV10 without spin, by our plane-wave PAW DFT code. That relaxed the cell's atoms again at its volume, to 0.003 eV/Å, and found its force constants by perturbation theory, at 500 eV and Γ. They were interpolated to 4×4×4 wavevectors, with the long-ranged forces of the Born charges. A mode's diffusivity sums its couplings to the others by the heat flux, and we gave that sum's delta function a Gaussian's standard deviation of 1.5 meV, which is four spacings of the lower half of the modes. The modes have Bose–Einstein statistics, and the structure is frozen at every temperature. Anharmonicity, the long free paths of sound waves, any electrons' heat and a film's interfaces are left out.", "known_error": "It usually reads low, and it failed its check on films. For about 55 bulk oxide glasses at room temperature, it gave a median 0.8 of the measured value, and 0.65 to 1.1 for eight in ten. About a quarter of those were measured as diffusivities, which we multiplied by our own heat capacities. For 19 oxide and nitride films the median was 0.8 too, but that range was 0.5 to 1.6, and it predicted the changes between one laboratory's films no better than assuming none. In–Zn and In–Ga–Zn oxides read 0.45 to 0.75, and no oxide of Hf or Zr could be checked. Other temperatures are nearly unchecked, and the cold values can be much lower still, as Si₃N₄'s was at 100 K.", "at_300_k_w_per_m_k": 1.01, "along_x_y_and_z_at_300_k_w_per_m_k": [0.983, 1.02, 1.02], "by_temperature_w_per_m_k": {"100 K": 0.429, "150 K": 0.64, "200 K": 0.799, "250 K": 0.917, "300 K": 1.01, "400 K": 1.13, "500 K": 1.2, "600 K": 1.25}}, "dielectric_response": {"method": "Perturbation theory in r²SCAN+rVV10 by our DFT code, on a shifted 2×2×2 mesh, with the ions' part from the harmonic modes at Γ. One soft mode can dominate that part in a cell.", "known_error": "These weren't themselves checked against measurements. In 356 oxide cells both constants were a median 2% above those of a method in VASP, whose static constant erred by about 25% against measured oxides. That one was 1.6 to 1.8 times too high for five of nine films with much La or Zr, and only 0.4 to 0.6 of the four highest measured constants, those of Nb₂O₅, SrTa₂O₆, LaLuO₃ and a bismuth borate.", "electronic_dielectric_constant": 4.1, "static_dielectric_constant": 11.5, "mean_born_charges_e": {"N": -2.51, "O": -2.17, "Si": 3.42, "Zr": 4.44}}, "run_times": ["r²SCAN+rVV10 relaxation, perturbation theory with a field and Allen–Feldman sums in our DFT code (102 atoms): 384 s on 16 vCPUs (AMD EPYC)."]}